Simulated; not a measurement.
{"formula": "CaAg2ZrF8", "space_group": "Pmmm", "property": "Bader charges", "method": {"name": "r²SCAN, with Bader's analysis of the density", "program": "our DFT code", "known_error": "In our tests on over 100 crystals, our DFT code's and VASP's mean charges of an element differed by 0.01 e in the median, and by about 0.3 e at most, in perchlorates, where our DFT code's match a calculation with all the electrons."}, "notes": ["A Bader charge is not an oxidation state: in a salt it's usually smaller, and in an alloy it also counts how the atoms share the space.", "Our own script averages the atoms' charges, and gives any maximum of the density on a bond between two like atoms of a non-metal or metalloid to those atoms.", "The remaining notes are on the crystal's structure and ground state.", "r²SCAN puts Cu's and Ag's filled d levels too high, so such a compound's gap is typically 1 to 2 eV too narrow, and can close."], "values": {"mean_charges_e": {"Ag": 0.82, "Ca": 1.71, "Zr": 2.9, "F": -0.78}, "mean_basin_volumes_Å3": {"Ag": 19.4, "Ca": 11.6, "Zr": 9.7, "F": 13.3}}, "structure": {"cell": {"a": 3.732, "b": 5.867, "c": 7.608}, "sites": [["Ag", "2q", 0, 0, 0.235], ["Ca", "1f", 0.5, 0.5, 0], ["Zr", "1h", 0.5, 0.5, 0.5], ["F", "2m", 0, 0.2729, 0], ["F", "2n", 0, 0.3023, 0.5], ["F", "4v", 0.5, 0.2889, 0.2815]], "relaxed_in": "r²SCAN", "starting_structure": "a calculated one from the Alexandria database"}, "ground_state": {"method": "r²SCAN", "program": "our DFT code", "energy_above_hull_meV_per_atom": 61, "magnetic_order": "none"}, "run_times": {"this_property": ["Our DFT code, r²SCAN single point with Bader charges (12 atoms, 240 k-points): 17 s on 4 vCPUs (AMD EPYC)."]}}